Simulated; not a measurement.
{"material": "perovskite CaZrO₃, as a (111) film at −2% biaxial strain", "wanted": "its permittivity, soft modes and gap, as a capacitor's dielectric", "series": ["perovskite CaMO₃, as a (111) film at −2% biaxial strain: M changes", "perovskite CaZrO₃, as a (hkl) film at −2% biaxial strain: the film's plane changes", "perovskite AZrO₃, as a (111) film at −2% biaxial strain: A changes", "perovskite CaZrO₃, as a (111) film under biaxial strain: the strain changes"], "method": "Plane-wave PAW DFT in VASP 6.6.1 (a patched build, r10 and r13), at 0 K and without spin, in a neutral periodic cell, Ca₄Zr₄O₁₂. It has a cutoff of 600 eV, mostly the GW potentials, a correction for Pulay stress, and 16 k-points, moved a quarter of a step off Γ. The learned potential PET-MAD searched for distortions from 33 shaken starts, and PBEsol relaxed its lowest minimum. Each functional relaxed the atoms and the lattice itself, and went on downhill wherever a vibration at Γ was unstable, alone or with a strain, whose stiffness was taken from the learned potential. So only distortions with this cell's period were tried. The film is a bulk cell with no surfaces, which can stretch and shear out of its plane. Its strain is counted from the stress-free cell's lattice in the same functional, made cubic at its own volume, and is positive in tension. Force constants are by central differences: along all 57 directions in PBEsol, and along the soft and polar ones (10 in r²SCAN+rVV10 and 11 in the LDA) in the others, with PBEsol's between the rest. Optical permittivities and Born charges are by perturbation theory, which VASP doesn't have for meta-GGAs. So each permittivity that is labelled r²SCAN+rVV10 has that functional's structure and forces, but PBEsol's optical part and Born charges on that structure. For fields of 1 MV/cm, the atoms are relaxed at fixed strain under the field's forces on their zero-field Born charges, with the symmetry that the field leaves. Gaps are on a finer mesh through Γ. A hybrid's is for the r²SCAN+rVV10 structure, as PBEsol's gap there plus the hybrid's change from it on a coarse mesh. The dielectric-dependent hybrid is PBE0 with its share of exact exchange set to 1 over PBEsol's mean optical permittivity there. In the LDA the force constants and the relaxations in a field have a real-space grid twice as fine as the structure's, since the force on Zr is sensitive to it.", "definitions": "Permittivities are relative and at fixed strain, for one domain with classical ions at 0 K, and have no part from moving walls, hopping defects or carriers. a, b and c are the conventional axes of the ideal perovskite structure, as this cell deforms them. Where it shears them, values along a, b and c are along the three perpendicular directions that lie nearest to them. A mean is a third of the trace. A numerical range is for every force constant being 0.1 eV/Å² stiffer or softer, and a permittivity is given as over a value where a direction that carries a dipole is too flat to resolve. The permittivity between two fields is the change in electric displacement over the change in field, each applied to the relaxed cell. An axis's soft mode is the lowest transverse vibration that gives at least a tenth of the ions' permittivity along it, or else the one that gives most. Where several give about a tenth, a slight change in the forces can change which that is. Even with no strain, a film's plane can split equal vibrations, and so their share. A negative frequency is an imaginary one. A polar distortion is one that allows a polarisation which the ions on their ideal sites wouldn't, and may be only a dopant's off-centring. Shifts are from the nearest ideal sites, less the anions' mean shift. Their polarisation has no part from the electrons, and includes that of the atoms that move around a dopant or vacancy, which isn't ferroelectricity. Space groups hold within 0.012 Å, and coordinations are Hoppe's effective ones. A cell's framework is the bonds of the cations on Zr's sites, up to 1.3 times each one's mean length. The cell counts as its phase while it keeps most of the ideal framework's bonds, gains few others, and keeps roughly its shape, so it may be tilted, distorted, or rebuilt around a dopant.", "known_errors": ["Against measurements, where the first method is judged by marks that were set beforehand. In these checks alone, a cell with any polar distortion counts as having a 1/ε of 0, since none of the measured crystals is ferroelectric.", "1/ε of zirconates, hafnates, scandates and like perovskites at room temperature, in r²SCAN+rVV10, PBEsol and the LDA: 22 values are off by a mean 10%, 13% and 11%, or with signs −2.5%, −8% and −2.3% (mark 20%). That passes.", "1/ε between undoped oxides or their axes, in r²SCAN+rVV10, PBEsol and the LDA: 20 changes are off by 23%, 24% and 26% of their mean size (mark 50%); the sign is right in 20, 20 and 20 of 20 (mark 80%). That passes. Scored again afterwards, with each polar cell's own permittivity: 20 changes are off by 24%, 26% and 26% of their mean size; the sign is right in 20, 19 and 20 of 20.", "Anatase's soft mode under strain, with no measurement on strained rutile, in r²SCAN+rVV10, PBEsol and the LDA: 3 changes are off by 113%, 121% and 62% of their mean size (mark 50%); the sign is right in 3, 3 and 3 of 3 (mark 100%). That misses.", "The permittivity in a field has no check against measurements for such oxides.", "Undoped oxides' soft modes at room temperature, in r²SCAN+rVV10, PBEsol and the LDA: 11 values are off by a mean 17%, 27% and 15%, or with signs −14%, −27% and −9% (mark 15%). That misses.", "Lattice constants from rutile to RuO₂, IrO₂ and SnO₂, in r²SCAN+rVV10, PBEsol and the LDA: 6 changes are off by 10%, 17% and 16% of their mean size (mark 20%); the sign is right in 6, 6 and 6 of 6 (mark 100%). That passes.", "Undoped oxides' lattice constants at room temperature, in r²SCAN+rVV10, PBEsol and the LDA: 12 values are off by a mean 0.2%, 0.3% and 1.2%, or with signs −0.2%, −0.3% and −1.2% (mark 0.5%). That passes.", "Undoped oxides' optical permittivity, which for the first method is PBEsol's on its structure, in r²SCAN+rVV10, PBEsol and the LDA: 7 values are off by a mean 15%, 16% and 15%, or with signs 15%, 16% and 15% (mark 10%). That misses.", "Undoped oxides' gaps, mostly optical ones, in HSE06, the dielectric-dependent hybrid, r²SCAN+rVV10, PBEsol and the LDA: 18 values are off by a mean 8%, 6%, 29%, 42% and 40%, or with signs −2.6%, 3.0%, −29%, −42% and −40% (mark 10%); 11 changes are off by 38%, 20%, 38%, 48% and 43% of their mean size (mark 50%); the sign is right in 10, 11, 10, 9 and 10 of 11 (mark 80%). That passes.", "A ferroelectric cell's permittivity is that of one frozen domain. So a dopant or strain that makes it more polar can lower it here, and yet raise it at room temperature, by bringing the Curie point nearer. No such permittivity has a check against measurements.", "A finer k-mesh moved a soft mode's force constant by up to 0.1 eV/Å² in rutile, anatase and SrTiO₃, which is about 3% of a permittivity of 100, and 30% of one of 1,000. Equivalent axes can differ by as much. Four cases were repeated whole on finer meshes, which moved their gaps by under 1%.", "In the first 63 repeats in Quantum ESPRESSO, with other potentials, PBEsol's 1/ε differed by a median 3%. Soft crystals differed more: KTaO₃'s permittivity was about 330 here and 2,500 there, and BaO's 109 and 75.", "The learned potential slightly favours polar forms. Of the first 135 cells that were searched again from another seed, two ended lower, by 1 and 4 meV per formula unit. "], "static_permittivity_normal_to_the_film": {"r²SCAN+rVV10": 36.3, "PBEsol": 40.7, "LDA": 36.8}, "static_permittivity_along_a_b_c": {"r²SCAN+rVV10": [27.7, 27.7, 40.8], "PBEsol": [29.8, 29.8, 46.4], "LDA": [27.1, 27.1, 43.1]}, "mean_static_permittivity": {"r²SCAN+rVV10": 32.1, "PBEsol": 35.3, "LDA": 32.4}, "principal_static_permittivities": {"r²SCAN+rVV10": [26.9, 27.3, 42.0], "PBEsol": [28.7, 29.4, 47.9], "LDA": [26.2, 26.8, 44.2]}, "optical_permittivity_along_a_b_c": {"PBEsol on the r²SCAN+rVV10 structure": [4.72, 4.72, 4.62], "PBEsol": [4.72, 4.72, 4.62], "LDA": [4.74, 4.74, 4.62]}, "normal to the film": {"static_permittivity's_numerical_range": {"r²SCAN+rVV10": [34.7, 38.2], "PBEsol": [38.5, 43.6], "LDA": [34.9, 39.3]}, "permittivity_between_fields_of_±1_MV_per_cm": {"r²SCAN+rVV10": 36.3, "PBEsol": 40.5, "LDA": 36.8}, "polarisation_gained_in_each_field_uC_per_cm2": {"r²SCAN+rVV10": [3.13, 3.13], "PBEsol": [3.5, 3.5], "LDA": [3.17, 3.17]}, "energy_stored_in_each_field_J_per_cm3": {"r²SCAN+rVV10": [1.56, 1.56], "PBEsol": [1.74, 1.74], "LDA": [1.57, 1.57]}}, "soft_mode_along_a_b_c_per_cm": {"r²SCAN+rVV10": [202, 202, 99], "PBEsol": [182, 182, 91], "LDA": [200, 200, 94]}, "its_share_of_the_ions'_permittivity": {"r²SCAN+rVV10": [0.15, 0.15, 0.51], "PBEsol": [0.11, 0.11, 0.56], "LDA": [0.14, 0.14, 0.56]}, "the_cell's_lowest_and_highest_optical_vibration_per_cm": {"PBEsol": [92, 773]}, "gap_eV": {"r²SCAN+rVV10": 4.53, "PBEsol": 3.96, "LDA": 3.97, "HSE06": 5.64, "dielectric-dependent hybrid": 6.04}, "dielectric-dependent_hybrid's_share_of_exact_exchange": 0.213, "space_group": {"r²SCAN+rVV10": "P2_1/c", "PBEsol": "P2_1/c", "LDA": "P2_1/c"}, "a_b_c_A": {"r²SCAN+rVV10": [3.993, 3.993, 3.943], "PBEsol": [3.984, 3.984, 3.935], "LDA": [3.95, 3.95, 3.897]}, "angles_deg": {"r²SCAN+rVV10": [88.6, 88.6, 87.9], "PBEsol": [88.6, 88.6, 87.9], "LDA": [88.6, 88.6, 87.8]}, "volume_per_formula_unit_A3": {"r²SCAN+rVV10": 62.78, "PBEsol": 62.39, "LDA": 60.74}, "mean_polar_shift_of_Zr_along_a_b_c_A": {"r²SCAN+rVV10": [0.0, 0.0, 0.0], "PBEsol": [0.0, 0.0, 0.0], "LDA": [0.0, 0.0, 0.0]}, "mean_angle_at_the_anions_that_join_octahedra_deg": {"r²SCAN+rVV10": 144.4, "PBEsol": 144.3, "LDA": 143.4}, "as_a_film": {"normal_along_a_b_c": [0.57, 0.57, 0.58], "mean_stress_in_the_plane_GPa": {"r²SCAN+rVV10": -4.8, "PBEsol": -4.6, "LDA": -4.8}, "energy_over_the_stress-free_cell_meV_per_formula_unit": {"r²SCAN+rVV10": 37.1, "PBEsol": 35.0, "LDA": 35.5}}, "what_explains_them_in_r²SCAN+rVV10": {"by_element": {"Ca": {"mean_bond_A": 2.418, "shortest_bond_A": 2.294, "coordination": 6.3, "largest_shift_A": 0.32, "mean_PBEsol_born_charge_along_a_b_c_e": [2.45, 2.45, 2.33]}, "Zr": {"mean_bond_A": 2.088, "shortest_bond_A": 2.078, "coordination": 6.0, "largest_shift_A": 0.0, "mean_PBEsol_born_charge_along_a_b_c_e": [5.85, 5.85, 5.75]}, "O": {"largest_shift_A": 0.67, "mean_PBEsol_born_charge_along_a_b_c_e": [-2.76, -2.76, -2.69]}}, "framework's_bonds": {"ideal": 24, "lost": 0, "new": 0}, "valence_edge": {"over_the_mean_potential_at_the_oxygen_cores_eV": 121.47, "elements'_shares": {"O": 0.96}}, "conduction_edge": {"over_the_mean_potential_at_the_oxygen_cores_eV": 126.0, "elements'_shares": {"Zr": 0.85, "O": 0.08, "Ca": 0.07}}}, "changes": {"from": "perovskite CaZrO₃, as a (111) film at 0% biaxial strain", "1000 over the static permittivity normal to the film": {"r²SCAN+rVV10": 1.9, "PBEsol": 1.6, "LDA": 1.7, "methods_agree_on_the_sign": "yes"}, "1000 over the mean static permittivity": {"r²SCAN+rVV10": 5.5, "PBEsol": 5.5, "LDA": 5.5, "methods_agree_on_the_sign": "yes"}, "the permittivity between fields of ±1 MV/cm normal to the film": {"r²SCAN+rVV10": -2.8, "PBEsol": -2.8, "LDA": -3.0, "methods_agree_on_the_sign": "yes"}, "the gap, in eV": {"r²SCAN+rVV10": 0.04, "PBEsol": 0.03, "LDA": 0.02, "HSE06": 0.05, "dielectric-dependent hybrid": 0.04, "methods_agree_on_the_sign": "too close to tell"}}, "r²SCAN+rVV10_structure": {"cell_A": [[4.065, 4.065, 0.044], [3.919, -3.919, 0.0], [-0.145, -0.145, -7.883]], "fractional_positions": {"Ca": "0.9464 0.0136 0.4986; 0.0536 0.9864 0.0014; 0.4464 0.4864 0.4986; 0.5536 0.5136 0.0014", "Zr": "0.0000 0.5000 0.7500; 0.0000 0.5000 0.2500; 0.5000 0.0000 0.7500; 0.5000 0.0000 0.2500", "O": "0.0440 0.6124 0.5005; 0.9560 0.3876 0.9995; 0.1982 0.1973 0.6909; 0.5440 0.8876 0.5005; 0.2002 0.1953 0.3081; 0.4560 0.1124 0.9995; 0.3018 0.6973 0.8091; 0.2998 0.6953 0.1919; 0.6982 0.3027 0.6909; 0.8018 0.8027 0.8091; 0.7002 0.3047 0.3081; 0.7998 0.8047 0.1919"}}, "run_times": ["a search with the learned potential PET-MAD, 2 runs (20 atoms): 61 to 64 s each on 16 vCPUs (AMD EPYC).", "PBEsol relaxation in VASP, 4 runs (20 atoms): 86 to 153 s each on 16 vCPUs (AMD EPYC, Intel Xeon).", "PBEsol forces on displaced atoms in VASP, 5 runs (20 atoms): 560 to 679 s each on 16 vCPUs (AMD EPYC).", "r²SCAN+rVV10 relaxation in VASP, 2 runs (20 atoms): 686 to 921 s each on 16 vCPUs (AMD EPYC).", "PBEsol permittivity and Born charges by perturbation theory in VASP, 3 runs (20 atoms): 596 to 764 s each on 16 vCPUs (AMD EPYC).", "r²SCAN+rVV10 forces on displaced atoms in VASP, 5 runs (20 atoms): 598 to 911 s each on 16 vCPUs (AMD EPYC, Intel Xeon).", "r²SCAN+rVV10 relaxation under constant forces in VASP (20 atoms): 981 s on 16 vCPUs (AMD EPYC).", "r²SCAN+rVV10 levels on a fine mesh in VASP (20 atoms): 380 s on 16 vCPUs (AMD EPYC).", "PBEsol relaxation under constant forces in VASP (20 atoms): 178 s on 16 vCPUs (AMD EPYC).", "PBEsol levels on a fine mesh in VASP, 3 runs (20 atoms): 126 to 219 s each on 16 vCPUs (AMD EPYC).", "LDA relaxation in VASP, 2 runs (20 atoms): 131 to 154 s each on 16 vCPUs (AMD EPYC).", "LDA forces on displaced atoms in VASP, 4 runs (20 atoms): 242 to 639 s each on 16 vCPUs (AMD EPYC, Intel Xeon).", "LDA permittivity and Born charges by perturbation theory in VASP (20 atoms): 496 s on 16 vCPUs (AMD EPYC).", "LDA relaxation under constant forces in VASP (20 atoms): 323 s on 16 vCPUs (AMD EPYC).", "LDA levels on a fine mesh in VASP (20 atoms): 175 s on 16 vCPUs (AMD EPYC).", "HSE06 single point in VASP, 2 runs (20 atoms): 317 to 498 s each on 32 vCPUs (AMD EPYC, Intel Xeon).", "dielectric-dependent hybrid single point in VASP (20 atoms): 353 s on 32 vCPUs (AMD EPYC)."]}